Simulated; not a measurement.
{"formula": "Ca2PdGa2", "space_group": "C2/m", "property": "Bader charges", "method": {"name": "r²SCAN, with Bader's analysis of the density", "program": "our DFT code", "known_error": "In our tests on over 100 crystals, our DFT code's and VASP's mean charges of an element differed by 0.01 e in the median, and by about 0.3 e at most, in perchlorates, where our DFT code's match a calculation with all the electrons."}, "notes": ["Sites are numbered by element in the order of the structure's list, and are given only where an element's atoms differ by 0.05 e or more.", "A Bader charge is not an oxidation state: in a salt it's usually smaller, and in an alloy it also counts how the atoms share the space.", "Our own script averages the atoms' charges, and gives any maximum of the density on a bond between two like atoms of a non-metal or metalloid to those atoms.", "Electrons between the atoms, as in an electride, count as an atom's unless the density has a maximum there."], "values": {"mean_charges_e": {"Ca": 1.35, "Pd": -1.22, "Ga": -0.74}, "charges_of_unlike_sites_e": {"Ga1": -0.27, "Ga2": -1.22}, "mean_basin_volumes_Å3": {"Ca": 15.2, "Pd": 27.0, "Ga": 28.0}}, "structure": {"cell": {"a": 10.513, "b": 4.522, "c": 10.723, "beta": 117.32}, "sites": [["Ca", "4i", 0.0043, 0, 0.3305], ["Ca", "4i", 0.1937, 0, 0.1118], ["Pd", "4i", 0.2768, 0, 0.6473], ["Ga", "4i", 0.3461, 0, 0.4401], ["Ga", "4i", 0.4959, 0, 0.1165]], "relaxed_in": "r²SCAN", "starting_structure": "a calculated one from the Alexandria database"}, "ground_state": {"method": "r²SCAN", "program": "our DFT code", "energy_above_hull_meV_per_atom": 37, "magnetic_order": "none"}, "run_times": {"this_property": ["Our DFT code, r²SCAN single point with Bader charges (10 atoms, 450 k-points): 17 s on 16 vCPUs (AMD EPYC)."]}}